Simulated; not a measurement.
{"formula": "K2AgVS4", "space_group": "Fddd", "property": "relaxed structure and ground state", "method": {"name": "AM05", "program": "VASP 6.6.1", "in_general": "The crystal is relaxed with density functional theory in VASP, a plane-wave PAW code, using AM05, a GGA functional, with spin. DFT starts from a learned potential's guess (PET-MAD or PET-OMat) where that lies near the starting structure, and from the starting structure too where the guess goes far. A few collinear magnetic orders are tried wherever a moment survives, and the relaxation keeps the starting symmetry unless such an order lowers it. All this is at 0 K, for perfectly ordered crystals, without zero-point energy, spin–orbit coupling, a Hubbard U or long-range dispersion forces. VASP gives the energies, forces and stresses, and our own optimiser moves the atoms and the cell, with the stress corrected for the finite cutoff."}, "values": {"volume_Å3_per_atom": 26.44, "density_g_per_cm3": 2.87, "band_gap_eV": 1.3, "least_direct_gap_eV": 1.42, "magnetic_order": "none"}, "structure": {"origin_choice": 2, "cell": {"a": 5.705, "b": 13.131, "c": 22.586}, "sites": [["K", "16g", 0.125, 0.125, 0.4449], ["Ag", "8a", 0.125, 0.125, 0.125], ["V", "8b", 0.125, 0.125, 0.625], ["S", "32h", 0.0808, 0.2759, 0.9314]], "relaxed_in": "AM05", "starting_structure": "a measured one from the Crystallography Open Database", "before_relaxation": {"space_group": "Fddd", "origin_choice": 2, "cell": {"a": 5.807, "b": 12.939, "c": 22.296}, "sites": [["K", "16g", 0.125, 0.125, 0.4442], ["Ag", "8a", 0.125, 0.125, 0.125], ["V", "8b", 0.125, 0.125, 0.625], ["S", "32h", 0.0781, 0.2739, 0.9324]]}}, "measured": ["Measured at an unlisted temperature: a = 5.807 Å, b = 12.939 Å and c = 22.296 Å (Bensch and Dürichen, Chemische Berichte, 1996; COD 1509426). The relaxed volume is 1.0% larger. In the measured cell, the relaxed fractional coordinates put every atom within 0.04 Å of its measured place."], "notes_on_the_results": {"notes": ["Relaxed K₂AgVS₄: space group Fddd, 16 atoms in the primitive cell, 26.44 Å³ per atom, 2.87 g/cm³", "Neighbours: K has 8 S at 3.28 to 3.70 Å. Ag has 4 S at 2.48 Å and 2 V at 2.85 Å [AgS₄ tetrahedron, angles 95 to 118°]. V has 4 S at 2.17 Å and 2 Ag at 2.85 Å [VS₄ tetrahedron, angles 106 to 114°]. S has 1 V at 2.17 Å, 1 Ag at 2.48 Å (V–S–Ag 75°) and 4 K at 3.28 to 3.70 Å. The shortest K–Ag distance is 3.91 Å and K–V 3.91 Å.", "Elemental S couldn't be calculated in AM05, so there is no formation energy.", "Magnetism: no moments survive from a start with parallel spins.", "Band gap (AM05): 1.30 eV, indirect, from a point near k = (0.48, 0, 0) to Γ. The least direct gap is 1.42 eV, at a point near k = (0.48, 0, 0). Here k is in the reciprocal axes of the conventional cell."]}, "run_times": {"this_calculation": ["VASP, AM05 single point, 2 runs (16 atoms): 57 s (15 k-points, spin-polarised, light settings) and 2.0 min (81 k-points) on 32 vCPUs (Intel Xeon).", "The learned potential PET-OMat, finite-difference Hessian to precondition DFT's relaxation (16 atoms): 10 s on 4 vCPUs (AMD EPYC).", "VASP, AM05 relaxation (16 atoms, 15 k-points, 3 steps): 70 s on 32 vCPUs (AMD EPYC).", "VASP, AM05 single point with band energies (16 atoms, 20 k-points, bands at 106 k-points): 5.6 min on 32 vCPUs (AMD EPYC).", "Together these used 5.2 vCPU-hours."]}}